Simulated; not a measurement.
{"property": "capture of carriers at a defect's level", "host": "α-quartz SiO₂", "formula": "SiO2", "space_group": "P3_221", "defect": "a vacancy of Si next to an interstitial Li", "symbol": "v_Si–Li_i", "level": "(-1/-2)", "series": ["Capture at the levels of v_Si–Li_i in α-quartz SiO₂", "Capture at the (-1/-2) level of v_Si in α-quartz SiO₂, alone and with a neighbouring defect", "Capture at the (-1/-2) level of Li_i in α-quartz SiO₂, alone and with a neighbouring defect"], "method": "Every value is calculated by DFT, and not measured, in our plane-wave PAW DFT code. Each is under its method's name: the screened hybrid HSE06; DD-r²SCAN, which is r²SCAN with a share of 1/ε∞ = 0.417 of unscreened exact exchange; the middle-range hybrid HISS; or plain r²SCAN, whose gap is too narrow. The cell has 144 sites, on r²SCAN's lattice, with one mean-value k-point and smooth cutoffs centred on 510 eV (HSE06 and HISS) and 540 eV (DD-r²SCAN and r²SCAN). Each charge's start came from a search of many sites, shapes and spins in r²SCAN and HSE06, on an earlier build. HSE06 relaxed those starts. To find two states that a downhill path joins, one charge's structure is then given the other charge and relaxed. Each method relaxed both states at those spins, and followed each along the line through the minima, with closed shells kept unpolarised. Lower electronic states were searched for at both minima's structures, and not at the other points. The points take a looser SCF tolerance than the default, which moved a test's energy by under 0.2 meV. Where the carrier leaves its orbital on the defect, the difference of the two curves is extended as a straight line. Levels have Kumagai and Oba's correction (Phys. Rev. B 89, 195205), and count from that method's own band edges. The ions beyond the cell are added, as a second vibration that a point charge displaces, to the relaxation energies, Huang–Rhys factors, light, barriers and cross-sections. Cross-sections follow Alkauskas, Yan and Van de Walle (Phys. Rev. B 90, 075202), on each method's anharmonic curves. All take HSE06's electron–phonon coupling with the bands within 26 meV of the edge, uncorrected for the cell's charge, and a point charge's Sommerfeld factor at HSE06's harmonic mean mass. That analysis is by our own code. There is no spin–orbit coupling, dispersion term, vibrational entropy or narrowing of the gap by vibrations.", "lab_check": {"result": "This kind missed most of the marks that were set before it was compared with measurements. Only its levels passed. The figures are HSE06's, mostly for Si, Ge and GaN, and no gate oxide or silicon nitride was checked.", "levels": "Passed in HSE06 and DD-r²SCAN, and missed in the other two. 55 of 57 were found, and missed by 0.13 eV on average (10% of the gap), and by up to 0.67. DD-r²SCAN's missed by 0.13, HISS's by 0.18 and r²SCAN's by 0.28. Differences within a host missed by 0.14 eV, which is 90% of their mean size, though those over 0.2 eV had the right sign in 93% of pairs. The only three in oxides (Ga₂O₃ and ZnO) were all about 0.4 eV too shallow (34 to 71% of their depth). HSE06's gaps of GaN and AlN are 8% too narrow, and the other hybrids' 5 to 16% too wide. Oxides' gaps may be further off.", "relaxation_energies": "Missed. 20 were too large by 0.17 eV on average (53% of the measured mean), as an offset and not a factor, and the other hybrids' were larger still. In GaN about 0.07 eV of that comes from how the measured ones are defined. Changes within a host were good to 28%, and those over 0.1 eV had the right sign in 96% of pairs. Ten phonon energies were 37% too low, largely as they leave out the ions beyond the cell.", "light": "Missed. All 16 energies were too low, by 0.45 eV on average (17%; DD-r²SCAN's missed by 12% and HISS's by 11%) and by up to 1.3 in ZnO, though changes over 0.2 eV within a host all had the right sign. Ten widths in GaN were within 11% on average, but their order was unreliable.", "cross_sections": "Missed badly. 30 of 44 got a value. The 16 that release under three times their relaxation energy were off by a median factor of 10, and by up to 10⁵. The other 14 were off by a median factor of about 6,000, and by up to 10¹⁰ or more, nearly all too low, as were all 7 at attractive centres.", "barriers": "Missed. The cross-sections' own had a value for only 11, which missed by 0.02 eV on average, or as much as their size. Of the 16 classical barriers on the curves, 8 were under 0.1 eV, and the rest were 0.12 to 2.3 eV. So a high barrier or a small cross-section here doesn't show that the real capture is slow."}, "known_error": "A random sample, of 69 levels of 25 defects, was repeated in HSE06 in a cell about twice as large, at one k-point. In gaps over 2 eV the levels moved by 0.3% of the gap on average, the relaxation energies by 1.5% of their mean and the barriers by 5% of theirs. In narrower gaps those were 1.3%, 7% and 27%, the last mostly in a few cases. Cross-sections typically moved under twofold, but at worst by over 10⁵ (in Ge). By the later, fuller set of those repeats, about one in nine distances between the minima, and one in seven Huang–Rhys factors, moved by 10% or more. Searching 26 crossings in all coordinates changed their barriers by about 20% of their mean, and lowered 5 by over 0.1 eV. In a small cell, VASP's HSE06 repeated 172 sums of the two relaxation energies to 0.3% of their mean in the wider gaps, and to 0.5% in the narrower. In one more it ended in another electronic state, and was 55% higher. A barrier that rests on an extended curve is rough. Searching 61 defects again, with three times the random moves, found a lower state at 7 of their 183 stable charges (4%).", "definitions": "Q is the mass-weighted distance along the straight line from the higher charge's minimum (x = 0) to the lower's (x = 1). A charge's relaxation energy is its energy at the other's structure above its own minimum. Its phonon energy is from the cell's curvature along Q about that minimum, and its Huang–Rhys factor counts the phonons in its relaxation. A barrier on the curves is the least classical energy at which the two states meet, with the carrier at its band's edge. Tunnelling or a crossing off the line can make a real activation energy far lower, and a repulsive centre's field adds to it. Marcus's is (released − λ)²/4λ, for the mean relaxation energy λ, where the two are within twofold. A capture is inverted if it releases more than the final charge's relaxation energy. Light's energies are vertical ones, between the level and that band's edge. They're given where they lie in the gap and both charges keep the carrier on the defect, and don't show that it glows. A width is at half height, for a Gaussian. It takes one vibration along the line for all those in the cell, and so is narrower than they would give wherever soft and stiff ones both take part. A cross-section is for direct capture by many phonons alone, into one final structure, and is the coefficient over √(3kT/m), with the density-of-states mass. It leaves out capture through excited or hydrogen-like states, other vibrations, Auger capture and light, so a real one can be far larger. The carrier is taken to be in its band, though many oxides trap holes by themselves. A host's atom between the sites, with an empty site beside it, has sometimes just swung aside by about 1 Å, with its bonds whole. A small v is a vacancy.", "notes_with_values_in_HSE06_unless_they_name_another_method": ["Some of these results are doubtful; see the notes after them."], "band_gap_eV": {"HSE06": 7.82, "DD-r²SCAN": 10.58, "HISS": 8.97, "r²SCAN": 6.61}, "level_above_valence_band_eV": {"HSE06": 4.12, "DD-r²SCAN": 5.7, "HISS": 4.92, "r²SCAN": 2.92}, "distance_between_the_minima_u½Å": {"HSE06": 5.96, "DD-r²SCAN": 7.21, "HISS": 6.61, "r²SCAN": 6.29}, "longest_move_of_an_atom_Å": {"HSE06": 0.72, "DD-r²SCAN": 0.93, "HISS": 0.85, "r²SCAN": 0.74}, "part_of_each_relaxation_energy_from_ions_beyond_the_cell_eV": 0.33, "states": [{"charge": -1, "net_spin_μB": 0, "structure_in_HSE06": "One Li lies 0.58 Å from a 4-fold site of Si, with 4 O at 1.73 to 2.10 Å. Of the host's other atoms, these have drawn together: O–O from 2.65 to 1.45 Å.", "relaxation_energy_eV": {"HSE06": 2.52, "DD-r²SCAN": 3.84, "HISS": 3.55, "r²SCAN": 1.49}, "phonon_energy_meV": {"HSE06": 51, "DD-r²SCAN": 55, "HISS": 56, "r²SCAN": 46}, "Huang_Rhys_factor": {"HSE06": 45.0, "DD-r²SCAN": 66.0, "HISS": 60.0, "r²SCAN": 28.0}}, {"charge": -2, "net_spin_μB": 1, "structure_in_HSE06": "One Li lies 0.40 Å from a 4-fold site of Si, with 4 O at 1.78 to 1.90 Å.", "relaxation_energy_eV": {"HSE06": 4.55, "DD-r²SCAN": 5.1, "HISS": 4.99, "r²SCAN": 4.29}, "phonon_energy_meV": {"HSE06": 21, "DD-r²SCAN": 18, "HISS": 18, "r²SCAN": 18}, "Huang_Rhys_factor": {"HSE06": 210.0, "DD-r²SCAN": 270.0, "HISS": 260.0, "r²SCAN": 230.0}}], "electron_capture": {"reaction": "v_Si–Li_i(-1) + e⁻ → v_Si–Li_i(-2)", "centre": "repulsive", "energy_released_eV": {"HSE06": 3.71, "DD-r²SCAN": 4.88, "HISS": 4.06, "r²SCAN": 3.69}, "barrier_on_the_curves_eV": {"HSE06": 0.04, "DD-r²SCAN": 0.0, "HISS": 0.05, "r²SCAN": 0.02}, "Marcus's_barrier_eV": {"HSE06": 0.0, "DD-r²SCAN": 0.01, "HISS": 0.0}, "absorbed_light_that_frees_the_carrier_eV": {"HSE06": 6.22, "DD-r²SCAN": 8.71, "HISS": 7.6, "r²SCAN": 5.18}, "doubts_on_the_cross_section": "In HSE06, HISS and r²SCAN the curves cross close to the minimum at which the coupling was taken, where a coupling that is linear in the move vanishes, so the cross-section may be off tenfold or more, mostly by being too small. A point charge overstates the repulsion of so heavy or weakly screened a carrier.", "direct_multiphonon_cross_section_at_300_K_cm²": {"HSE06": 2.7e-22, "HISS": 2.2e-22, "r²SCAN": 3.3e-22}, "its_range_among_the_hybrids_in_decades": 0.1, "in_HSE06": {"coupling_eV_per_u½Å": 0.015, "coupling_taken_at": "v_Si–Li_i(-1)", "Sommerfeld_factor_at_300_K": 3.5e-05, "coefficient_at_300_K_cm³_per_s": 4.5e-15, "cross_section_cm²": {"150 K": 8.8e-24, "450 K": 1.4e-21}, "its_activation_energy_near_300_K_eV": 0.11}}, "hole_capture": {"reaction": "v_Si–Li_i(-2) + h⁺ → v_Si–Li_i(-1)", "centre": "attractive", "energy_released_eV": {"HSE06": 4.12, "DD-r²SCAN": 5.7, "HISS": 4.92, "r²SCAN": 2.92}, "barrier_on_the_curves_eV": {"HSE06": "not found, as the level stops moving", "DD-r²SCAN": "not found, as the level stops moving", "HISS": "not found, as the level stops moving", "r²SCAN": "not found, as the level stops moving"}, "Marcus's_barrier_eV": {"HSE06": 0.02, "DD-r²SCAN": 0.09, "HISS": 0.02}, "emitted_light_eV": {"HSE06": 1.6, "DD-r²SCAN": 1.87, "HISS": 1.37, "r²SCAN": 1.43}, "no_cross_section": "The curves give none."}, "agreement_between_methods": {"the_level_lies": {"in the gap's upper half": "HSE06, DD-r²SCAN and HISS", "in the gap's lower half": "r²SCAN"}, "the_electron's_capture_is": {"not inverted": "HSE06, DD-r²SCAN, HISS and r²SCAN"}, "the_hole's_capture_is": {"inverted": "HSE06, DD-r²SCAN, HISS and r²SCAN"}, "range_of_λ_among_the_hybrids_as_percent_of_its_mean": 23}, "atoms_in_HSE06": {"orbital_that_takes_the_carrier": "By Löwdin's projections at x = 0.43 and one k-point, which can make like atoms differ, it has 46% on O3 (mostly p) and 40% on O4 (mostly p), and 0% on the half of the atoms that is furthest from the defect.", "bonds_and_near_distances_that_change_most_Å_from_-1_to_-2": ["O3–O4 1.448 → 2.323", "O4–Li1 2.103 → 1.863", "Si1–O4 1.698 → 1.582", "O3–Si2 1.684 → 1.597", "O1–Li1 1.728 → 1.784", "O2–Li1 1.767 → 1.813"], "columns": "atom | place at x = 0, in Å from the defect's middle | move to x = 1, in Å | moments at x = 0 and 1, in μB | Bader charges likewise", "nearest_atoms": ["Li1 | 0.00 0.00 0.00 | 0.22 0.09 0.06 | 0.00 0.00 | 0.89 0.89", "O1 | -0.17 -1.39 1.02 | -0.17 -0.06 -0.23 | 0.00 0.00 | -1.65 -1.63", "O2 | -0.71 0.91 -1.34 | 0.08 0.03 0.04 | 0.00 0.00 | -1.64 -1.63", "O3 | 0.95 1.49 0.77 | -0.44 -0.03 0.57 | 0.00 0.59 | -0.82 -1.12", "O4 | 1.99 0.64 0.22 | 0.07 -0.29 -0.21 | 0.00 0.32 | -0.87 -1.36", "Si1 | 2.70 0.80 -1.32 | 0.08 -0.07 -0.04 | 0.00 0.03 | 3.32 3.31", "Si2 | 1.55 2.59 1.90 | -0.17 0.02 0.13 | 0.00 0.03 | 3.33 3.33"]}, "curves_in_HSE06": {"columns": "x | Q in u½Å | the cell's energy in eV above its own minimum, of v_Si–Li_i(-1) | of v_Si–Li_i(-2). Brackets mark a point that the curve leaves out, as one charge's electrons are changing their state there or before it, and a dash one that wasn't obtained.", "points": ["-0.39 | -2.30 | 2.642 | –", "-0.30 | -1.80 | 1.440 | –", "-0.21 | -1.27 | 0.633 | –", "-0.13 | -0.80 | 0.227 | (5.188)", "0.00 | 0.00 | 0.000 | 4.216", "0.14 | 0.85 | 0.176 | 2.712", "0.29 | 1.70 | 0.578 | 1.614", "0.43 | 2.55 | 1.066 | 0.889", "0.57 | 3.41 | 1.492 | 0.437", "0.71 | 4.26 | 1.796 | 0.173", "0.86 | 5.11 | 2.015 | 0.039", "1.00 | 5.96 | 2.184 | 0.000", "1.26 | 7.53 | 2.472 | 0.112", "1.62 | 9.67 | 3.024 | 0.565", "2.01 | 11.99 | (4.059) | 1.427", "2.34 | 13.96 | – | 2.660"]}, "host_crystal": {"primitive_cell_Å": ["4.9192 0.0000 0.0000", "-2.4596 4.2602 0.0000", "0.0000 0.0000 5.4160"], "supercell_matrix": [[-2, 1, 0], [-2, -3, 0], [2, 1, 2]], "nearest_image_Å": 13, "means_over_directions_in_r²SCAN": {"optical_permittivity": 2.4, "static_permittivity": 4.5, "mean_longitudinal_optical_phonon_meV": 124}, "masses_of_one_band_and_valley_in_HSE06": {"electron": {"density_of_states": 0.49, "harmonic_mean": 0.49}, "hole": {"density_of_states": 4.2, "harmonic_mean": 3.0}}}, "notes_on_the_results": {"notes_with_values_in_HSE06_unless_they_name_another_method": ["This v_Si–Li_i(-1) lies 0.05 eV above the lowest that was found at that charge. The level between the two charges' lowest states is at 4.17 eV from the valence band's edge.", "At the other charge's structure v_Si–Li_i(-1) has a lower electronic state than the one whose values are given: by 1.05 eV in HSE06 (net spin 2 μB), 2.27 eV in DD-r²SCAN (net spin 2 μB), 1.64 eV in HISS (net spin 2 μB) and 0.74 eV in r²SCAN (net spin 2 μB).", "When the lowest v_Si–Li_i(-1) was given an electron, it relaxed to a state 0.20 eV above the lowest v_Si–Li_i(-2).", "In HSE06, DD-r²SCAN, HISS and r²SCAN the level stops moving along the line before it reaches the valence band. An excited state, which an extended curve may follow, or other motions could still take it there, so this doesn't show that holes are captured slowly.", "In HSE06, DD-r²SCAN, HISS and r²SCAN an atom moves by over 0.6 Å, so one straight vibration describes the change only roughly.", "A level that involves a strongly relaxed state can depend on the cell. "]}, "run_times": ["HSE06 relaxation and search for lower electronic states in our DFT code, 4 runs (144 atoms): 22 to 34 s each on one H100.", "HSE06 in our DFT code: both charges' relaxations, the points of both curves, and the searches for lower electronic states (144 atoms): 207 s on one H100.", "HSE06 relaxation of the perfect supercell, and band edges in the primitive cell, in our DFT code (144 atoms): 15 s on one H200.", "HSE06 electron–phonon couplings with the band edges in our DFT code (144 atoms): 51 s on one H100.", "DD-r²SCAN in our DFT code: both charges' relaxations, the points of both curves, and the searches for lower electronic states (144 atoms): 316 s on one H100.", "DD-r²SCAN relaxation of the perfect supercell, and band edges in the primitive cell, in our DFT code (144 atoms): 14 s on one H200.", "HISS in our DFT code: both charges' relaxations, the points of both curves, and the searches for lower electronic states (144 atoms): 305 s on one H100.", "HISS relaxation of the perfect supercell, and band edges in the primitive cell, in our DFT code (144 atoms): 24 s on one H200.", "r²SCAN in our DFT code: both charges' relaxations, the points of both curves, and the searches for lower electronic states (144 atoms): 797 s on 32 vCPUs (AMD EPYC 9755).", "r²SCAN relaxation of the perfect supercell, and band edges in the primitive cell, in our DFT code (144 atoms): 10 s on 32 vCPUs (AMD EPYC)."]}